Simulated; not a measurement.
{"formula": "Sc2Ni15Cu2", "space_group": "R-3m", "property": "orbital make-up of the electronic states", "method": {"name": "r²SCAN, with Löwdin's projections of the states", "program": "our DFT code", "known_error": "In our tests on 61 crystals, our DFT code and VASP agreed within 0.05 eV on a centre and 1 point on a share nine times in ten, but another choice of orbitals often changes a share by 10 to 60% of itself, and typically moves a centre by 0.1 eV, or by 0.3 for an early metal's d and 0.7 for a metal's p."}, "notes": ["Our DFT code projects the states on free atoms' orbitals, made orthogonal by Löwdin's method, and our own script averages over energy, so counts and shares are approximate.", "A shell's centre is the mean energy of the middle 80% of its filled states, over all its element's atoms, and its marks are the means around their 10% and 90% points. Its count includes its share of the bonds, so a formally empty shell has one too.", "Energies are from the Fermi level, and states are counted down to −12 eV, or −17 for Sc 3d. A shell may have gaps between its marks, so its centre is a mean and needn't be a level. Weight in a distant band can pull a mark far out, and the centre too.", "Densities of states are of both spins, and are converged to about 5%, except beside narrow peaks and in dips. Those at the Fermi level are averaged over about 0.1 eV, so beside a steep edge they take in its tail.", "The rest of the states lies in shells that aren't named, such as most elements' outer s, or in no orbital, as between the atoms. Most metals' empty p shells aren't projected on, so their neighbours' counts and shares take in part of that weight.", "The d shell of Sc is wide enough to take in part of the neighbours' states, so its weight in the filled states and at the Fermi level can be too high.", "The remaining notes are on the crystal's structure and ground state.", "r²SCAN can give a metal moments that are too large, or that the real one lacks, and can choose the wrong order."], "values": {"filled_shells": {"Sc 3d": {"electrons_per_atom": 1.8, "centre_eV": -2.54, "lower_mark_eV": -4.8, "upper_mark_eV": -0.7}, "Ni 3d": {"electrons_per_atom": 8.8, "centre_eV": -2.1, "lower_mark_eV": -4.0, "upper_mark_eV": -0.6}, "Cu 3d": {"electrons_per_atom": 9.8, "centre_eV": -2.98, "lower_mark_eV": -4.4, "upper_mark_eV": -1.4}}, "states_at_the_fermi_level_per_eV_per_atom": 1.02, "mean_states_per_eV_per_atom_in_ranges_from_the_fermi_level": {"−1.5 to 0 eV": 1.92, "−0.3 to 0 eV": 1.05, "0 to 0.3 eV": 0.78, "0 to 1.5 eV": 0.64}, "shares_at_the_fermi_level_percent": {"Ni 3d": 85, "Sc 3d": 3, "Cu 3d": 2, "the rest": 10}, "states_at_the_fermi_level_per_eV_per_atom_of_its_element": {"Sc 3d": 0.3, "Ni 3d": 1.1, "Cu 3d": 0.18}}, "structure": {"cell": {"a": 8.11, "c": 11.869}, "sites": [["Sc", "6c", 0, 0, 0.3426], ["Ni", "9d", 0.5, 0, 0.5], ["Ni", "18f", 0.3033, 0, 0], ["Ni", "18h", 0.1651, 0.8349, 0.4878], ["Cu", "6c", 0, 0, 0.0997]], "relaxed_in": "r²SCAN", "starting_structure": "a calculated one from the Alexandria database"}, "ground_state": {"method": "r²SCAN", "program": "our DFT code", "energy_above_hull_meV_per_atom": 38, "magnetic_order": "ferromagnetic"}, "notes_on_the_results": {"notes": ["Within 1.5 eV of the Fermi level the density of states, per eV and atom and averaged over about 0.1 eV, is highest (2.53) at −0.80 eV. Within 1.5 eV of the Fermi level it is lowest (0.44) at +0.90 eV."]}, "run_times": {"this_property": ["Our DFT code, r²SCAN single point with density of states (19 atoms, 6×6×6 k-mesh, 11×11×11 k-mesh for the density of states, spin-polarised): 64 s on 16 vCPUs (AMD EPYC)."]}}